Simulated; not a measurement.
{"formula": "Cs2TeF7", "space_group": "C2/c", "property": "magnetic ground state among collinear orders", "method": {"name": "r²SCAN", "program": "dft", "known_error": "On insulators without a U in our tests, it told rightly whether a magnet has a net moment or is an antiferromagnet in 124 of 135, missed measured ordered moments by 0.4 μB on average, and gave an order to 9 of 22 that really have none. Its competing phases and elements may have used any of our builds. Put on one zero, their energies agreed within 0.13 meV per atom in nine of ten, but about one magnetic run in fifty ended in another state."}, "notes": ["The moments are spins alone, and a site's is that within a sphere whose radius is about 0.4 of its atom's shortest bond.", "A label such as F1 counts that element's sites, in the structure's order.", "The values with spin–orbit coupling rest on a further run, with no atom moved and the spins started along c. All the others leave it out."], "caution": "Some of these results are doubtful; see the notes after them.", "structure": {"cell": {"a": 15.285, "b": 6.905, "c": 9.827, "beta": 132.34}, "sites": [["Cs", "8f", 0.1696, 0.0319, 0.2447], ["Te", "4e", 0, 0.5455, 0.25], ["F", "4e", 0, 0.8353, 0.25], ["F", "8f", 0.0741, 0.3798, 1.0038], ["F", "8f", 0.1002, 0.2997, 0.4111], ["F", "8f", 0.1542, 0.4028, 0.8197]], "relaxed_in": "r²SCAN", "starting_structure": "a calculated one from the Alexandria database"}, "values": {"magnetic_order": "antiferromagnetic", "kind_of_order_is_decided_in_this_method": false, "net_moment_μB_per_formula_unit": 0.0, "site_moments_μB": {"Te": [0.15, -0.15], "F1": [0.05, -0.05], "F2": [0.09, -0.09], "F3": [0.13, -0.13], "F4": [0.09, -0.09]}, "with_spin_orbit": {"sizes_of_spin_moments_μB": {"Te": 0.15}}, "without_it_on_the_same_k_points": {"sizes_of_spin_moments_μB": {"Te": 0.15}}, "list_of_orders": [{"order": "the ground state's order (spins opposed in all of the Te–Te pairs at 4.95 Å and all at 6.32 Å)", "energy_meV_per_magnetic_atom": -0.7}, {"order": "spins opposed in all of the Te–Te pairs at 4.95 Å and half at 6.32 Å", "energy_meV_per_magnetic_atom": -0.6}, {"order": "spins opposed in all of the Te–Te pairs at 4.95 Å and none at 6.32 Å", "energy_meV_per_magnetic_atom": -0.6}, {"order": "spins opposed in half of the Te–Te pairs at 4.95 Å and none at 6.32 Å", "energy_meV_per_magnetic_atom": -0.5}, {"order": "parallel spins", "energy_meV_per_magnetic_atom": 0}]}, "ground_state": {"method": "r²SCAN", "program": "dft", "energy_above_hull_meV_per_atom": 42}, "notes_on_the_results": {"notes": ["By their coarse meshes of k-points, the list's energies can be several meV off.", "The crystal's relaxation moved far from the starting structure.", "The magnetic order is undecided, since the lowest states are too close to rank with confidence. One of them has a net moment of 1.0 μB per formula unit, and the values are for another. Spins are parallel out to 2.71 Å, and opposed in all of the F2–F2 pairs at 2.77 Å and in none of the F2–F4 pairs at 2.79 Å.", "This is the lowest state found from 15 collinear starts. The list's distances and energies, per magnetic atom, are from rougher runs with fewer k-points, on the structure relaxed from parallel spins. With the full k-points, and relaxed only where that promised a gain, this state lies 0.6 meV per magnetic atom below parallel spins. Relaxing this order promised next to no gain, so its structure is the one to which the parallel start relaxed. The gap depends on the order: in r²SCAN and on the same k-points, another state, with a net moment of 1.0 μB per formula unit, has a gap that is 0.26 eV narrower. The list leaves out further states, from −0.4 up. The atoms that count as magnetic here are all of the Te and 6/7 of the F.", "Where a spin is spread over several atoms, as here, the gap in r²SCAN was typically about half of HSE06's in our tests.", "By the formula's charges, its Te has a partly filled s shell, so in the real crystal those ions may split into two valences, and have no moments. In our tests the lowest forms of BaBiO₃, SrBiO₃ and BiO₂ had two Bi sites and no moments."]}}